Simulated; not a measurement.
{"material": "WSTe on PtSSe", "family": "stacked monolayers of transition-metal dichalcogenides", "design": {"first": "PtSSe", "second": "WSTe"}, "what": "The band offsets of one monolayer on another. The barrier for an electron is the second sheet's conduction edge less the first's, and for a hole the first's valence edge less the second's. Where a sheet's two faces are of different elements, the one named last faces the other sheet. A polar sheet's free structure may be given either way up. No sheet's stability was tested. Structures are Cartesian, in Å.", "method": "Each free sheet is relaxed in r²SCAN+rVV10 within its structure type, after a rough relaxation in PBEsol. Its band edges against the vacuum are HSE06's, with r²SCAN's shift by spin–orbit coupling. A slightly strained common cell, relaxed in r²SCAN+rVV10, adds the dipole that joining makes. It stands for a twisted or incommensurate stack, on which the spacing and binding depend. The sheets' mixing of states and screening of each other are left out, as are excitons, and an alloy is one ordered cell. All is in VASP, without spin polarisation.", "check_against_measurements": {"summary": "Five measured barriers for electrons, all between dichalcogenides of Mo, W or Pt, were missed by 0.07 eV on average, and the difference between two that share a sheet by 0.13 eV, against 0.29 for predicting no change. Three are differences of excitons' energies that neglect their binding, so are probably too small (Baranowski 2017, Catanzaro 2023, Zhao 2024), one is converted from a valence offset (Li 2021, with Goryca 2019's gaps), and the only one from tunnelling spectra was missed by 0.26 eV (Zhang 2025). No polar sheet, no sheet of Zr, Hf or Pd, and no gap or binding energy was checked.", "properties": {"barrier for electrons": {"bar": "missed, with only five measured junctions and four independent changes, where it asks for six of each (their error in a change was 0.13 eV, against 0.29 for predicting none)", "least_change_taken_as_resolved": "0.3 eV"}}, "failed": {"barrier for holes": "an error in a change of 1.12 eV, against a bar of 0.35 and 1.07 for predicting no change, mostly through three doubtful measurements among nine"}}, "first": {"name": "PtSSe", "formula": "PtSeS", "structure_type": "octahedra, like CdI₂", "edges_against_the_facing_vacuum_eV": {"r2SCAN": {"valence": -5.9, "conduction": -4.115}, "HSE06": {"valence": -6.179, "conduction": -3.911}, "HSE06_with_spin_orbit_shift": {"valence": -6.042, "conduction": -3.931}}, "edges_in_this_cell's_zone": ["Γ", "0.45 Å⁻¹ from Γ"], "gap_eV": 2.111, "least_direct_gap_eV": 2.29, "vacuum_rise_from_far_to_facing_side_eV": -0.744, "before_relaxing": {"symbols": ["S", "Pt", "Se"], "cell": [[3.4463, 0.0, 0.0], [-1.72315, 2.984583, 0.0], [0.0, 0.0, 16.970596]], "positions": [[-0.0, 1.989722, 7.0], [0.0, 0.0, 8.359818], [1.72315, 0.994861, 9.970596]]}, "relaxed": {"symbols": ["S", "Pt", "Se"], "cell": [[3.606292, 0.0, 0.0], [-1.803146, 3.12314, 0.0], [0.0, 0.0, 16.576884]], "positions": [[-0.0, 2.082093, 7.0], [-0.0, 0.0, 8.224162], [1.803146, 1.041047, 9.576884]]}}, "second": {"name": "WSTe", "formula": "WTeS", "structure_type": "trigonal prisms, like MoS₂", "edges_against_the_facing_vacuum_eV": {"r2SCAN": {"valence": -4.419, "conduction": -3.064}, "HSE06": {"valence": -4.64, "conduction": -2.903}, "HSE06_with_spin_orbit_shift": {"valence": -4.597, "conduction": -2.948}}, "edges_in_this_cell's_zone": ["0.06 Å⁻¹ from Γ", "K"], "gap_eV": 1.649, "least_direct_gap_eV": 1.746, "vacuum_rise_from_far_to_facing_side_eV": -1.481, "before_relaxing": {"symbols": ["S", "W", "Te"], "cell": [[3.1702, 0.0, 0.0], [-1.5851, 2.745474, 0.0], [0.0, 0.0, 17.635568]], "positions": [[0.0, 1.830316, 7.0], [0.0, 0.0, 8.583144], [0.0, 1.830316, 10.635568]]}, "relaxed": {"symbols": ["S", "W", "Te"], "cell": [[3.349885, 0.0, 0.0], [-1.674943, 2.901086, 0.0], [0.0, 0.0, 17.371237]], "positions": [[-0.0, 1.934057, 7.0], [-0.0, 0.0, 8.476005], [-0.0, 1.934057, 10.371237]]}}, "alignment": "type II, with electrons in PtSSe and holes in WSTe, 0.81 eV apart", "barriers_from_first_into_second_eV": {"electron": 0.837, "hole": -1.299}, "stack": {"principal_strains": [[-0.0164, -0.0164], [0.0173, 0.0173]], "spacing_A": 3.72, "rigid_binding_meV_per_A2": 16.32, "rise_of_second_sheet_by_the_dipole_eV": -0.146, "before_relaxing": {"symbols": ["S", "Pt", "Se", "S", "Pt", "Se", "S", "Pt", "Se", "S", "Pt", "Se", "S", "Pt", "Se", "S", "Pt", "Se", "S", "Pt", "Se", "S", "Pt", "Se", "S", "Pt", "Se", "S", "Pt", "Se", "S", "Pt", "Se", "S", "Pt", "Se", "S", "W", "Te", "S", "W", "Te", "S", "W", "Te", "S", "W", "Te", "S", "W", "Te", "S", "W", "Te", "S", "W", "Te", "S", "W", "Te", "S", "W", "Te", "S", "W", "Te", "S", "W", "Te", "S", "W", "Te", "S", "W", "Te"], "cell": [[12.287118, 0.0, 0.0], [-6.143558, 10.640958, 0.0], [0.0, 0.0, 23.377121]], "positions": [[-1.023926, 8.867465, 7.0], [-3.071779, 8.867465, 8.224162], [-2.047852, 7.093972, 9.576884], [-1.023926, 5.320479, 7.0], [-3.071779, 5.320479, 8.224162], [-2.047852, 3.546986, 9.576884], [2.047853, 7.093972, 7.0], [1e-06, 7.093972, 8.224162], [1.023927, 5.320479, 9.576884], [5.119633, 8.867465, 7.0], [3.07178, 8.867465, 8.224162], [4.095707, 7.093972, 9.576884], [2.047853, 3.546986, 7.0], [0.0, 3.546986, 8.224162], [1.023927, 1.773493, 9.576884], [5.119633, 5.320479, 7.0], [3.07178, 5.320479, 8.224162], [4.095707, 3.546986, 9.576884], [-4.095706, 7.093972, 7.0], [6.14356, 7.093972, 8.224162], [7.167486, 5.320479, 9.576884], [2.047853, 0.0, 7.0], [0.0, 0.0, 8.224162], [-5.119631, 8.867465, 9.576884], [5.119632, 1.773493, 7.0], [3.07178, 1.773493, 8.224162], [4.095706, 0.0, 9.576884], [8.191412, 3.546986, 7.0], [6.143559, 3.546986, 8.224162], [7.167486, 1.773493, 9.576884], [8.191412, 0.0, 7.0], [6.143559, 0.0, 8.224162], [1.023928, 8.867465, 9.576884], [-1.023927, 1.773493, 7.0], [9.215339, 1.773493, 8.224162], [10.239265, 0.0, 9.576884], [8.816466, 1.261381, 16.377121], [10.234211, 2.625606, 14.901116], [8.816466, 1.261381, 13.005884], [6.453559, 3.716987, 16.377121], [7.871304, 5.081211, 14.901116], [6.453559, 3.716987, 13.005884], [5.508396, 0.442846, 16.377121], [6.926141, 1.80707, 14.901116], [5.508396, 0.442846, 13.005884], [4.090652, 6.172592, 16.377121], [5.508397, 7.536817, 14.901116], [4.090652, 6.172592, 13.005884], [3.145489, 2.898451, 16.377121], [4.563234, 4.262676, 14.901116], [3.145489, 2.898451, 13.005884], [-3.943232, 10.265268, 16.377121], [3.61807, 0.988535, 14.901116], [-3.943232, 10.265268, 13.005884], [1.727745, 8.628198, 16.377121], [3.14549, 9.992423, 14.901116], [1.727745, 8.628198, 13.005884], [0.782582, 5.354057, 16.377121], [2.200326, 6.718282, 14.901116], [0.782582, 5.354057, 13.005884], [-0.162581, 2.079916, 16.377121], [1.255163, 3.444141, 14.901116], [-0.162581, 2.079916, 13.005884], [5.035815, 9.446733, 16.377121], [0.31, 0.17, 14.901116], [5.035815, 9.446733, 13.005884], [-1.580325, 7.809663, 16.377121], [-0.162581, 9.173888, 14.901116], [-1.580325, 7.809663, 13.005884], [9.76163, 4.535522, 16.377121], [-1.107744, 5.899747, 14.901116], [9.76163, 4.535522, 13.005884], [7.398723, 6.991127, 16.377121], [-3.470651, 8.355352, 14.901116], [7.398723, 6.991127, 13.005884]]}, "relaxed": {"symbols": ["S", "Pt", "Se", "S", "Pt", "Se", "S", "Pt", "Se", "S", "Pt", "Se", "S", "Pt", "Se", "S", "Pt", "Se", "S", "Pt", "Se", "S", "Pt", "Se", "S", "Pt", "Se", "S", "Pt", "Se", "S", "Pt", "Se", "S", "Pt", "Se", "S", "W", "Te", "S", "W", "Te", "S", "W", "Te", "S", "W", "Te", "S", "W", "Te", "S", "W", "Te", "S", "W", "Te", "S", "W", "Te", "S", "W", "Te", "S", "W", "Te", "S", "W", "Te", "S", "W", "Te", "S", "W", "Te"], "cell": [[12.287118, 0.0, 0.0], [-6.143558, 10.640958, 0.0], [0.0, 0.0, 23.691482]], "positions": [[-1.02434, 8.868725, 7.000772], [-3.072529, 8.867964, 8.253525], [-2.04977, 7.089751, 9.64006], [-1.024855, 5.319399, 7.000418], [-3.071911, 5.319313, 8.253097], [-2.047097, 3.542651, 9.642738], [2.048198, 7.093882, 7.000439], [-0.000814, 7.094209, 8.248993], [1.025696, 5.320219, 9.635474], [5.119923, 8.867898, 7.001812], [3.071761, 8.868141, 8.25149], [4.095661, 7.097744, 9.640736], [2.0489, 3.54759, 7.000694], [-6.4e-05, 3.545396, 8.250629], [1.027426, 1.773598, 9.643243], [5.12056, 5.320555, 7.000605], [3.073026, 5.320785, 8.251216], [4.10009, 3.549226, 9.643108], [8.192085, 7.092759, 7.001324], [6.144835, 7.094196, 8.253487], [7.167991, 5.318534, 9.645686], [2.04733, 0.000339, 7.00211], [3.4e-05, -0.000299, 8.255948], [-5.119994, 8.866736, 9.645719], [5.120132, 1.773889, 7.000281], [3.071992, 1.773777, 8.252969], [4.095065, 0.000388, 9.644899], [8.191645, 3.54648, 7.0], [6.144375, 3.547127, 8.252559], [7.166473, 1.774387, 9.646708], [8.189648, 0.000451, 7.000301], [6.142655, 0.001021, 8.253324], [1.019668, 8.869258, 9.639231], [11.262778, 1.772092, 7.001146], [9.214666, 1.772457, 8.2527], [10.236721, 0.00155, 9.644947], [8.816882, 1.261894, 16.68912], [10.233989, 2.626232, 15.234429], [8.817231, 1.262395, 13.358953], [6.454547, 3.716738, 16.689442], [7.870094, 5.081569, 15.234055], [6.452396, 3.715356, 13.358116], [5.508374, 0.443417, 16.689358], [6.926872, 1.807081, 15.23364], [5.512169, 0.443077, 13.359656], [4.090402, 6.172618, 16.690431], [5.509034, 7.53666, 15.233643], [4.089728, 6.167173, 13.365942], [3.145255, 2.897205, 16.689572], [4.563026, 4.259774, 15.235105], [3.142587, 2.896472, 13.362343], [-3.944153, 10.266251, 16.689238], [3.618194, 0.987945, 15.232403], [-3.942855, 10.265976, 13.359591], [1.728446, 8.628124, 16.691061], [3.147931, 9.993362, 15.235099], [1.732116, 8.626779, 13.367815], [0.782515, 5.354708, 16.691482], [2.200795, 6.717945, 15.238419], [0.780312, 5.354901, 13.371356], [-0.162508, 2.079731, 16.689969], [1.254214, 3.443301, 15.235999], [-0.166644, 2.081902, 13.362241], [5.037045, 9.446764, 16.689531], [0.309631, 0.170146, 15.23207], [5.036241, 9.444574, 13.360568], [-1.580652, 7.81033, 16.690281], [-0.161866, 9.174986, 15.236378], [-1.577008, 7.813134, 13.366133], [-2.526661, 4.535243, 16.69018], [-1.109479, 5.900756, 15.23723], [-2.527685, 4.539446, 13.362973], [7.398263, 6.991946, 16.689214], [-3.47118, 8.356534, 15.233432], [7.399042, 6.990967, 13.359872]]}}, "run_times": ["r²SCAN+rVV10 relaxation of a free sheet in VASP, on 9×9 k-points (3 atoms): 334 s on 16 vCPUs (Intel Xeon).", "r²SCAN and HSE06 bands of a free sheet in VASP, on 18×18 k-points, 2 runs (3 atoms): 274 to 421 s each on 16 vCPUs (AMD EPYC).", "r²SCAN bands of a free sheet with spin–orbit coupling in VASP, on 36×36 k-points, 2 runs (3 atoms): 374 to 406 s each on 16 vCPUs (Intel Xeon).", "r²SCAN+rVV10 relaxation of a free sheet in VASP, on 10×10 k-points (3 atoms): 247 s on 16 vCPUs (Intel Xeon).", "r²SCAN+rVV10 search for the stack's spacing in VASP, on 2×2 k-points (75 atoms): 2,108 s on 60 vCPUs (AMD EPYC).", "r²SCAN+rVV10 relaxation of the stack in VASP, on 2×2 k-points (75 atoms): 1,431 s on 60 vCPUs (AMD EPYC).", "r²SCAN+rVV10 energy and dipole of the stack in VASP, on 2×2 k-points (75 atoms): 1,085 s on 60 vCPUs (AMD EPYC).", "r²SCAN+rVV10 energy and dipole of the stack's lower sheet in VASP, on 2×2 k-points (36 atoms): 270 s on 60 vCPUs (AMD EPYC).", "r²SCAN+rVV10 energy and dipole of the stack's upper sheet in VASP, on 2×2 k-points (39 atoms): 426 s on 60 vCPUs (AMD EPYC)."]}